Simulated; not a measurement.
{"formula": "HfZrTiRh", "space_group": "Imm2", "property": "electric field gradients and quadrupole couplings", "method": {"name": "r²SCAN", "program": "dft", "known_error": "In our tests on 74 crystals, none a known magnet or with a U, 83 quadrupole couplings lay typically 10% from the measured ones, but small ones can be far off, and in four salts with nearly degenerate d orbitals Fe's Mössbauer splittings were mostly 1.6 to 3 times too large."}, "notes": ["The gradients are for atoms at rest. Vzz is the tensor's principal value of largest size. A coupling is the size of eQVzz/h, for the isotope's tabulated quadrupole moment Q (Stone, IAEA, INDC(NDS)-0833, 2021).", "Spin–orbit coupling is left out, which can move the gradients at and beside Hf. In our tests it moved some heavy elements' by next to nothing, and Bi's in Bi₂Se₃ by over half.", "The gradients are those of the magnetic state, whose order, uneven filling of the orbitals or slight distortion can give a site a gradient or an asymmetry that the structure's symmetry forbids. Where it makes a site's atoms differ, the largest is given. An NQR line leaves out the hyperfine field of that order, which would split it.", "The remaining notes are on the crystal's structure and ground state.", "r²SCAN can give a metal moments that are too large, or that the real one lacks, and can choose the wrong order."], "caution": "Some of these results are doubtful; see the notes after them.", "values": {"sites": {"Hf": {"Vzz_1e21_V_per_m2": -6.57, "asymmetry": 0.49, "isotope": "177Hf", "quadrupole_coupling_size_MHz": 536, "highest_NQR_line_MHz": 112}, "Zr": {"Vzz_1e21_V_per_m2": 7.58, "asymmetry": 0.15, "isotope": "91Zr", "quadrupole_coupling_size_MHz": 32.2, "highest_NQR_line_MHz": 9.63}, "Ti": {"Vzz_1e21_V_per_m2": 2.37, "asymmetry": 0.87, "Vzz_axis": "along b", "isotope": "49Ti", "quadrupole_coupling_size_MHz": 14.2, "highest_NQR_line_MHz": 2.79}, "Rh": {"Vzz_1e21_V_per_m2": 6.1, "asymmetry": 0.27}}}, "structure": {"cell": {"a": 3.309, "b": 4.559, "c": 9.751}, "sites": [["Hf", "2a", 0, 0, 0], ["Zr", "2b", 0, 0.5, 0.2338], ["Ti", "2b", 0, 0.5, 0.7669], ["Rh", "2a", 0, 0, 0.4937]], "relaxed_in": "r²SCAN", "starting_structure": "a calculated one from the Alexandria database"}, "ground_state": {"method": "r²SCAN", "program": "dft", "energy_above_hull_meV_per_atom": 65, "magnetic_order": "antiferromagnetic"}, "notes_on_the_results": {"notes": ["At Hf, Zr and Rh, a coarser mesh of k-points may change the gradient by up to a quarter, or by 0.04 × 10²¹ V/m² where it is small.", "Where the asymmetry is near 1, Vzz's sign and axis say little.", "The remaining notes are on the crystal's structure and ground state.", "In its magnetic order, a distortion strains the crystal by up to 0.4%, which is averaged out in the structure that is given."]}, "run_times": {"this_property": ["r²SCAN single point with electric field gradients, 2 runs (8 atoms, spin-polarised): 1.8 min (1,280 k-points) and 4.3 min (2,800 k-points) on 16 vCPUs (AMD EPYC)."]}}